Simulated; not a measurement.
{"formula": "BaMg2Zn9", "space_group": "R-3m", "property": "Bader charges", "method": {"name": "r²SCAN, with Bader's analysis of the density", "program": "our DFT code", "known_error": "In our tests on over 100 crystals, our DFT code's and VASP's mean charges of an element differed by 0.01 e in the median, and by about 0.3 e at most, in perchlorates, where our DFT code's match a calculation with all the electrons."}, "notes": ["Sites are numbered by element in the order of the structure's list, and are given only where an element's atoms differ by 0.05 e or more.", "A Bader charge is not an oxidation state: in a salt it's usually smaller, and in an alloy it also counts how the atoms share the space.", "Our own script averages the atoms' charges, and gives any maximum of the density on a bond between two like atoms of a non-metal or metalloid to those atoms.", "Electrons between the atoms, as in an electride, count as an atom's unless the density has a maximum there."], "structure": {"cell": {"a": 5.409, "c": 25.207}, "sites": [["Ba", "3a", 0, 0, 0], ["Mg", "6c", 0, 0, 0.1442], ["Zn", "3b", 0, 0, 0.5], ["Zn", "6c", 0, 0, 0.3343], ["Zn", "18h", 0.1628, 0.8372, 0.2462]], "relaxed_in": "r²SCAN", "starting_structure": "a calculated one from the Alexandria database"}, "values": {"mean_charges_e": {"Ba": 1.05, "Mg": 1.53, "Zn": -0.46}, "charges_of_unlike_sites_e": {"Zn1": -0.47, "Zn2": -0.19, "Zn3": -0.54}, "mean_basin_volumes_Å3": {"Ba": 23.9, "Mg": 7.3, "Zn": 19.4}}, "ground_state": {"method": "r²SCAN", "program": "our DFT code", "energy_above_hull_meV_per_atom": 57, "magnetic_order": "none"}, "run_times": {"this_property": ["Our DFT code, r²SCAN single point with Bader charges (12 atoms, 500 k-points): 30 s on 4 vCPUs (AMD EPYC)."]}}